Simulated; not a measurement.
{"formula": "C12H12Cl2CuN4O10", "space_group": "P-1", "property": "band gap and magnetic moments under pressure", "method": {"name": "r²SCAN+rVV10, from cells of slightly less and more volume with the shape and atoms relaxed, at 0 K", "program": "dft", "known_error": "In our tests of r²SCAN on nine mostly stiff crystals without moments, the gap's dE/d ln V was on average 1.0 eV from the measured one and its dE/dP 7 meV per GPa, though a soft crystal's error per GPa can be many times that, and those tests say nothing of a magnet's slopes."}, "notes": ["The remaining notes are on the crystal's structure and ground state.", "Without a U, the gap in r²SCAN+rVV10 of a compound with moments on an open d shell can be several times too narrow.", "r²SCAN+rVV10 can choose the wrong magnetic order, or give one to a crystal that really has none."], "caution": "The crystal's structure or ground state is in some doubt; see the notes after the results.", "structure": {"cell": {"a": 5.638, "b": 8.895, "c": 9.211, "alpha": 95.35, "beta": 101.72, "gamma": 108.47}, "sites": [["Cu", "1a", 0, 0, 0], ["C", "2i", 0.0153, 0.6778, 0.2901], ["C", "2i", 0.0151, 0.2021, 0.7889], ["C", "2i", 0.1569, 0.5876, 0.2442], ["C", "2i", 0.1555, 0.0926, 0.7548], ["C", "2i", 0.2192, 0.7424, 0.0464], ["C", "2i", 0.2601, 0.6208, 0.1216], ["O", "2i", 0.1842, -0.0027, 0.8446], ["O", "2i", 0.2637, 0.6557, 0.6228], ["O", "2i", 0.3278, 0.3218, 0.4236], ["O", "2i", 0.3631, 0.255, 0.1752], ["O", "2i", 0.4188, 0.0881, 0.3567], ["N", "2i", 0.0844, 0.8284, 0.0914], ["N", "2i", 0.2469, 0.0957, 0.6347], ["H", "2i", 0.0672, 0.3472, 0.6147], ["H", "2i", 0.1845, 0.493, 0.3043], ["H", "2i", 0.2359, 0.175, 0.5632], ["H", "2i", 0.2936, 0.772, 0.9492], ["H", "2i", 0.3482, 0.0217, 0.6179], ["H", "2i", 0.3696, 0.5519, 0.0827], ["Cl", "2i", 0.4646, 0.254, 0.3333]], "relaxed_in": "r²SCAN+rVV10", "starting_structure": "a measured one from the Crystallography Open Database"}, "values": {"gap_slope_with_pressure_meV_per_GPa": null, "gap_slope_with_log_volume_eV": null, "least_direct_gap_slope_with_log_volume_eV": null, "log_moment_slope_with_log_volume": null, "hydrostatic_bulk_modulus_GPa": null}, "ground_state": {"method": "r²SCAN+rVV10", "program": "dft", "energy_above_hull_meV_per_atom": 565, "band_gap_eV": 2.04, "magnetic_order": "ferromagnetic", "kind_of_order_is_decided_in_this_method": false}, "notes_on_the_results": {"notes": ["Under pressure the cell's shape doesn't follow smoothly, so the numbers that follow may be far off, and don't count as results. With 2% less and more volume (steps of 0.02 in ln V), and the shape and atoms relaxed, in the same magnetic order, the pressure changes by +0.33 and −0.28 GPa, which is a bulk modulus of 15.1 GPa. Each 1% of volume changes a by 1.06%, b by −0.02% and c by −0.02%, and the angles too. The r²SCAN+rVV10 gap changes by −11 meV when squeezed and by +10 meV when stretched, so dE/d ln V is 0.54 eV and dE/dP is −35.8 meV per GPa. The least direct gap changes by −2 meV when squeezed and by −43 meV when stretched. Those make no single slope. The squeezed side alone gives a dE/d ln V of 0.10 eV and the stretched side −2.15, and neither counts as a result. The moments are too weak for a slope, at 0.029 μB per atom. From the squeezed cell to the stretched one, the integral of the spin density's size is 0.029, 0.029 and 0.029 μB per atom.", "The remaining notes are on the crystal's structure and ground state.", "Its volume ends 8% smaller than in the measured structure from which it began. The calculation leaves out thermal and zero-point expansion.", "The magnetic order is undecided, since the lowest states are too close to rank with confidence."]}, "run_times": {"this_property": ["r²SCAN+rVV10 relaxation in a fixed cell, 11 runs (41 atoms, 112 k-points, spin-polarised): from 45 s (1 step) to 3.8 min (8 steps) on 16 vCPUs, summing to 26 min.", "r²SCAN+rVV10 single point with band energies, 3 runs (41 atoms, 112 k-points, spin-polarised): from 46 s (bands at 51 k-points) to 92 s (bands at 50 k-points) on 16 vCPUs (Intel Xeon), summing to 3.2 min.", "Together these used 7.9 vCPU-hours."]}}